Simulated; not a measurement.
{"formula": "LaAuZn2", "space_group": "Amm2", "property": "optical response and colour of a metal", "method": {"name": "r²SCAN", "program": "dft", "known_error": "In our tests on 21 metals, its reflectance near 633 nm missed the measured one by 4 percentage points in the median, but by 19 to 28 in copper, TiN and AuAl₂, and in an earlier test by 38 in VN."}, "notes": ["The spectrum is that of independent particles, without local fields or spin–orbit coupling. The free electrons' damping isn't calculated, but taken as 0.1 eV. The transitions between bands are smeared by 0.1 eV, and their lifetimes, which would smooth peaks and dips, are left out.", "A reflectance is a flat surface's at normal incidence, and the colour is that of its mirror reflection in daylight. They and ε are means over polarisations. The film is free-standing and has that mean ε, and the sunlight is AM1.5G. The sphere is far smaller than the wavelength, and a value for a range is a mean over photon energy.", "r²SCAN puts the filled d bands of Au too high, so any transitions from them begin too low, in a true metal by some tenths of an eV. r²SCAN misplaces the f levels of La, so the transitions from or to them are unreliable.", "The lowest plasmon is taken as the first energy at which ε₁ rises through zero with an ε₂ under 2, or under 5 if that zero is sharp. The strongest peak of energy loss can lie far higher. Over 8 eV ε₁ often grazes zero, so the plasmon can be many eV wide, and another zero could have counted. Its energy hasn't been tested against measurement."], "structure": {"cell": {"a": 6.964, "b": 4.509, "c": 10.47}, "sites": [["La", "2a", 0, 0, 0], ["La", "2b", 0.5, 0, 0.1694], ["Au", "4c", 0.2004, 0, 0.7074], ["Zn", "2a", 0, 0, 0.3005], ["Zn", "2b", 0.5, 0, 0.8784], ["Zn", "4c", 0.3155, 0, 0.4532]], "relaxed_in": "r²SCAN", "starting_structure": "a calculated one from the Alexandria database"}, "values": {"unscreened_plasma_energy_of_free_electrons_eV": 3.63, "least_unscreened_plasma_energy_over_polarisations_eV": 3.33, "polarisation_of_plasmon_and_onset": "along b", "lowest_plasmon_eV": 12.42, "interband_onset_eV": null, "reflectance_percent": {"450 nm": 59, "550 nm": 60, "633 nm": 62, "650 nm": 62}, "permittivity_at_633_nm": {"ε1": -8.0, "ε2": 22}, "interband_ε2": {"0.5 eV": 96, "0.75 eV": 61, "1 eV": 47, "1.25 eV": 34, "1.5 eV": 27, "2 eV": 21, "3 eV": 10, "5 eV": 6.2}, "plasmonic_quality_−ε1/ε2_at_633_nm": 0.37, "colour_CIELAB": {"L*": 82, "a*": 1, "b*": 2, "C*": 2}, "sunlight_absorbed_by_an_opaque_piece_percent": 35, "daylight_through_a_10_nm_film_percent": 24, "width_of_hyperbolic_range_eV": 0.0, "absorption_of_a_small_sphere_in_water_um2_per_um3": {"400 to 700 nm": 18, "700 to 1350 nm": 4.5}, "mean_interband_ε2_from_800_to_2500_nm": 49}, "ground_state": {"method": "r²SCAN", "program": "dft", "energy_above_hull_meV_per_atom": 63, "magnetic_order": "none"}, "notes_on_the_results": {"notes": ["The free electrons' plasma energy is 3.63 eV (3.3 along a, 3.8 along b and 3.7 along c). The plasmon is given for light polarised along b, where the crystal conducts best. That polarisation's ε₁ first rises through zero at 3.90 eV, but with an ε₂ of 7.1 that is too damped to count as a plasmon. The lowest zero that is sharp, or has little loss, is the plasmon at 12.42 eV.", "For light polarised along b, the ε₂ of the transitions between bands is already over 1 at 0.3 eV, the lowest energy that is looked at, so no onset is given. A clear window, in which it stays under 1 just above the plasmon, is looked for only where the plasmon lies under 5 eV.", "At 633 nm, depending on the polarisation, it reflects 58% along a, 61% along b and 68% along c, a contrast of 9 points by the unrounded values.", "The absorption of a small sphere of it in water has no strong, clear peak between 0.5 and 5 eV, but rises to 76 μm² per μm³ by 5 eV. The sphere's plasmon needs ε₁ near −3.5 and a small ε₂.", "From 3.90 eV to 4.24 eV, ε₁ is negative for one polarisation and positive for another. But to count as hyperbolic it has to be larger in size than ε₂ in both, and no such range is 0.05 eV wide. Within that stretch it comes nearest at 4.12 eV, where ε is −3.9 + 7.2i along a, 1.7 + 8.7i along b and −3.4 + 4.4i along c.", "The remaining notes are on the crystal's structure and ground state.", "Another structure of this formula, one from Alexandria in space group Cmcm, lies 44 meV per atom below the crystal."]}, "run_times": {"this_property": ["r²SCAN single point with independent-particle optics (8 atoms, 480 k-points, 240-point k-mesh for the optics, 127 bands, k·p interpolation between the k-points): 3.4 min on 4 vCPUs (Intel Xeon)."]}}